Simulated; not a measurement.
{"formula": "Tl2S5", "space_group": "P2_12_12_1", "property": "piezoelectric response", "method": {"name": "r²SCAN+rVV10, from the Berry phases and stresses of strained cells, the Born charges and the vibrations at Γ, at 0 K, with the response to a field in r²SCAN", "program": "dft", "known_error": "In our tests of r²SCAN on three crystals like wurtzite, d₃₃ was 2 to 20% from the measured one, and a soft crystal's coefficients, or those whose electrons' and atoms' parts largely cancel, can be much further off."}, "notes": ["The coefficients are the independent ones of one domain, in Voigt's notation, with x along a and y in the plane of a and b. e is for a held strain, and d for a free crystal. Both change sign in the inverted crystal.", "The values leave out spin–orbit coupling.", "The remaining notes are on the crystal's structure and ground state.", "The gap in r²SCAN+rVV10 is typically 20 to 30% too narrow, by our tests."], "caution": "Some of these results are doubtful; see the notes after them.", "structure": {"cell": {"a": 6.53, "b": 6.656, "c": 16.552}, "sites": [["Tl", "4a", 0.075, 0.2047, 0.3516], ["Tl", "4a", 0.1635, 0.4018, 0.9684], ["S", "4a", 0.0683, 0.7473, 0.327], ["S", "4a", 0.0745, 0.6211, 0.6997], ["S", "4a", 0.082, 0.3687, 0.6247], ["S", "4a", 0.0759, 0.9339, 0.9792], ["S", "4a", 0.2692, 0.8312, 0.6493]], "relaxed_in": "r²SCAN+rVV10", "starting_structure": "a measured one from the Crystallography Open Database"}, "values": {"largest_longitudinal_e_C_per_m2": 0.03, "largest_longitudinal_d_pC_per_N": null, "largest_shear_d_pC_per_N": null, "size_of_hydrostatic_d_pC_per_N": 0.0, "largest_longitudinal_g_mV_m_per_N": null, "largest_thickness_coupling_k2_percent": 0.0, "largest_shear_thickness_coupling_k2_percent": 0.4, "largest_clamped_film_e31f_C_per_m2": 0.17, "largest_harvesting_figure_GPa": 0.2, "e_C_per_m2": {"e14": -0.16, "e25": 0.04, "e36": 0.05}, "d_pC_per_N": null, "elastic_constants_GPa": {"C11": 32.7, "C12": 10.1, "C13": 13.2, "C22": 33.3, "C23": 15.6, "C33": 34.4, "C44": 6.2, "C55": 7.3, "C66": 6.3}}, "ground_state": {"method": "r²SCAN+rVV10", "program": "dft", "energy_above_hull_meV_per_atom": 0, "magnetic_order": "none"}, "notes_on_the_results": {"notes": ["Strain coefficients, for a free crystal, as calculated but too unsure to count: d₁₄ = −25.4, d₂₅ = 5.8 and d₃₆ = 8.0 pC/N.", "The longitudinal e is largest in size along (x, y, z) = (0.58, 0.58, 0.58), at −0.03 C/m². Of that, −0.01 comes from the electrons with the atoms held, and −0.02 from the atoms' shifts.", "A plate's most nearly longitudinal thickness vibration has a coupling k² of under 0.1%, however the plate is cut. A shear thickness vibration's k² is up to 0.4%, with the normal along (x, y, z) = (0.71, 0.71, 0.00). Its motion is along (x, y, z) = (0.00, 0.00, 1.00), with an e of 0.06 C/m² in size and a stiffness at zero field of 6.8 GPa. The static permittivity along that normal is 15.5.", "In a film that its substrate holds in the plane, the transverse coefficient e₃₁,f, which is the charge on its faces for a stretch in the plane, is up to 0.17 C/m² in size, with the film's normal along (x, y, z) = (0.92, 0.27, 0.28). With that normal, e₃₁,f is +0.17 C/m² for a stretch along (x, y, z) = (0.01, 0.71, −0.70), against −0.12 for one across that. Of the +0.17, 0.00 comes from the electrons with the atoms held, and +0.17 from the atoms' shifts, to which the vibration at 56 cm⁻¹ (86% S and 14% Tl, by kinetic energy) gives +0.22. The harvesting figure e₃₁,f²/ε is up to 0.20 GPa, with the normal along (x, y, z) = (0.93, 0.26, 0.27), where e₃₁,f is 0.16 C/m² in size and the film's relative permittivity is 15.3.", "The strain coefficients d are too unsure to count one by one, since together they would change by more than a quarter with C₁₁, C₂₂, … C₆₆ each 1 GPa stiffer and the vibrations stiffer by their likely error. Most of that change comes from the vibrations, the lowest of which is at 19 cm⁻¹. So stiffened, the largest longitudinal d would be 1.4 pC/N, a plate's largest voltage coefficient g would be 10.4 mV m/N and the largest shear coefficient would be 18.0 pC/N. The crystal isn't polar, so an equal pressure on all sides gives no polarisation.", "Those oversensitive figures came out as follows: the largest longitudinal d 2.2 pC/N, a plate's largest g 15.8 mV m/N and the largest shear coefficient 25.4 pC/N.", "The lowest vibration at Γ, at 19 cm⁻¹, is too near zero to tell whether the crystal would distort."]}, "run_times": {"this_property": ["r²SCAN+rVV10 finite-difference Γ-point phonons with their ground state (28 atoms, 24 k-points): 15 s on one H100 GPU.", "r²SCAN DFPT permittivity and Born charges with their ground state (28 atoms, 24 k-points, further k-points of its own for the field's response): 69 s on 16 vCPUs (AMD EPYC).", "r²SCAN+rVV10 single point with Berry-phase polarisation, 7 runs (28 atoms, 50 k-points): 2.9 to 6.9 min each on 4 vCPUs, summing to 32 min.", "Together these used 2.4 vCPU-hours and 15 s of an H100."]}}